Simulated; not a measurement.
{"formula": "La4AuZn3", "space_group": "P4/mmm", "property": "orbital make-up of the electronic states", "method": {"name": "r²SCAN, with Löwdin's projections of the states", "program": "our DFT code", "known_error": "In our tests on 61 crystals, our DFT code and VASP agreed within 0.05 eV on a centre and 1 point on a share nine times in ten, but another choice of orbitals often changes a share by 10 to 60% of itself, and typically moves a centre by 0.1 eV, or by 0.3 for an early metal's d and 0.7 for a metal's p."}, "notes": ["Our DFT code projects the states on free atoms' orbitals, made orthogonal by Löwdin's method, and our own script averages over energy, so counts and shares are approximate.", "A shell's centre is the mean energy of the middle 80% of its filled states, over all its element's atoms, and its marks are the means around their 10% and 90% points. Its count includes its share of the bonds, so a formally empty shell has one too.", "In our tests against measurement (in arXiv:1505.05245 and arXiv:2007.11150), r²SCAN put the d states of Zn and Cd 1.6 to 3.2 eV too high.", "Energies are from the Fermi level, and states are counted down to −12 eV, or −17 for La 5d and Zn 3d. A shell may have gaps between its marks, so its centre is a mean and needn't be a level. Weight in a distant band can pull a mark far out, and the centre too.", "Densities of states are of both spins, and are converged to about 5%, except beside narrow peaks and in dips. Those at the Fermi level are averaged over about 0.1 eV, so beside a steep edge they take in its tail.", "The rest of the states lies in shells that aren't named, such as most elements' outer s, or in no orbital, as between the atoms. Most metals' empty p shells aren't projected on, so their neighbours' counts and shares take in part of that weight.", "The d shell of La is wide enough to take in part of the neighbours' states, so its weight in the filled states and at the Fermi level can be too high.", "The f shell of La is empty in the free atom, so its count is mixed in from other states, and its weight in the filled states and at the Fermi level depends much on the projection.", "These states are calculated without spin–orbit coupling, which would split Au 5d."], "structure": {"cell": {"a": 3.768, "c": 14.949}, "sites": [["La", "2g", 0, 0, 0.1255], ["La", "2g", 0, 0, 0.375], ["Au", "1c", 0.5, 0.5, 0], ["Zn", "1d", 0.5, 0.5, 0.5], ["Zn", "2h", 0.5, 0.5, 0.2535]], "relaxed_in": "r²SCAN", "starting_structure": "a calculated one from the Alexandria database"}, "values": {"filled_shells": {"La 5d": {"electrons_per_atom": 2.5, "centre_eV": -1.71, "lower_mark_eV": -4.7, "upper_mark_eV": -0.2}, "La 4f": {"electrons_per_atom": 0.2, "centre_eV": -1.21, "lower_mark_eV": -4.6, "upper_mark_eV": -0.1}, "Au 5d": {"electrons_per_atom": 9.6, "centre_eV": -4.91, "lower_mark_eV": -5.3, "upper_mark_eV": -4.2}, "Zn 3d": {"electrons_per_atom": 9.9, "centre_eV": -7.17, "lower_mark_eV": -7.2, "upper_mark_eV": -7.1}}, "states_at_the_fermi_level_per_eV_per_atom": 0.9, "mean_states_per_eV_per_atom_in_ranges_from_the_fermi_level": {"−1.5 to 0 eV": 0.79, "−0.3 to 0 eV": 0.85, "0 to 0.3 eV": 0.86, "0 to 1.5 eV": 1.12}, "shares_at_the_fermi_level_percent": {"La 5d": 75, "La 4f": 7, "Au 5d": 1, "Zn 3d": 1, "the rest": 16}, "states_at_the_fermi_level_per_eV_per_atom_of_its_element": {"La 5d": 1.35, "La 4f": 0.13, "Au 5d": 0.076, "Zn 3d": 0.02}}, "ground_state": {"method": "r²SCAN", "program": "our DFT code", "energy_above_hull_meV_per_atom": 11, "magnetic_order": "none"}, "notes_on_the_results": {"notes": ["Within 1.5 eV of the Fermi level the density of states, per eV and atom and averaged over about 0.1 eV, is highest (1.90) at +1.25 eV. Within 1.5 eV of the Fermi level it is lowest (0.49) at the lower end of that range."]}, "run_times": {"this_property": ["Our DFT code, r²SCAN single point with density of states (8 atoms, 300 k-points, 1,445-point k-mesh for the density of states): 16 s on 16 vCPUs (AMD EPYC)."]}}